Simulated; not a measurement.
{"formula": "Sc3Pd2Ag3", "space_group": "P-62m", "property": "optical response and colour of a metal", "method": {"name": "r²SCAN", "program": "dft", "known_error": "In our tests on 21 metals, its reflectance near 633 nm missed the measured one by 4 percentage points in the median, but by 19 to 28 in copper, TiN and AuAl₂, and in an earlier test by 38 in VN."}, "notes": ["The spectrum is that of independent particles, without local fields or spin–orbit coupling. The free electrons' damping isn't calculated, but taken as 0.1 eV. The transitions between bands are smeared by 0.1 eV, and their lifetimes, which would smooth peaks and dips, are left out.", "A reflectance is a flat surface's at normal incidence, and the colour is that of its mirror reflection in daylight. They and ε are means over polarisations. The film is free-standing and has that mean ε, and the sunlight is AM1.5G. The sphere is far smaller than the wavelength, and a value for a range is a mean over photon energy.", "r²SCAN puts the filled d bands of Ag too high, so any transitions from them begin too low, in a true metal by some tenths of an eV.", "The lowest plasmon is taken as the first energy at which ε₁ rises through zero with an ε₂ under 2, or under 5 if that zero is sharp. The strongest peak of energy loss can lie far higher. Over 8 eV ε₁ often grazes zero, so the plasmon can be many eV wide, and another zero could have counted. Its energy hasn't been tested against measurement."], "values": {"unscreened_plasma_energy_of_free_electrons_eV": 3.72, "least_unscreened_plasma_energy_over_polarisations_eV": 3.5, "polarisation_of_plasmon_and_onset": "along c", "lowest_plasmon_eV": 10.53, "interband_onset_eV": null, "reflectance_percent": {"450 nm": 41, "550 nm": 56, "633 nm": 57, "650 nm": 58}, "permittivity_at_633_nm": {"ε1": -5.5, "ε2": 14}, "interband_ε2": {"0.5 eV": 87, "0.75 eV": 42, "1 eV": 30, "1.25 eV": 20, "1.5 eV": 23, "2 eV": 14, "3 eV": 8.2, "5 eV": 7.5}, "plasmonic_quality_−ε1/ε2_at_633_nm": 0.39, "colour_CIELAB": {"L*": 79, "a*": -1, "b*": 14, "C*": 14}, "sunlight_absorbed_by_an_opaque_piece_percent": 40, "daylight_through_a_10_nm_film_percent": 36, "width_of_hyperbolic_range_eV": 0.0, "absorption_of_a_small_sphere_in_water_um2_per_um3": {"400 to 700 nm": 25, "700 to 1350 nm": 6.0}, "mean_interband_ε2_from_800_to_2500_nm": 35}, "structure": {"cell": {"a": 7.266, "c": 3.282}, "sites": [["Sc", "3f", 0.4141, 0, 0], ["Pd", "2d", "1/3", "2/3", 0.5], ["Ag", "3g", 0.773, 0, 0.5]], "relaxed_in": "r²SCAN", "starting_structure": "a calculated one from the Alexandria database"}, "ground_state": {"method": "r²SCAN", "program": "dft", "energy_above_hull_meV_per_atom": 29, "magnetic_order": "none"}, "notes_on_the_results": {"notes": ["The free electrons' plasma energy is 3.72 eV (3.5 across c and 4.1 along c). The plasmon is given for light polarised along c, where the crystal conducts best. That polarisation's ε₁ first rises through zero at 3.28 eV, but with an ε₂ of 7.7 that is too damped to count as a plasmon. The lowest zero that is sharp, or has little loss, is the plasmon at 10.53 eV.", "Up to 8 eV, the mean ε₂ of the transitions between bands has a local peak of 10 at 4.4 eV. For light polarised along c, the ε₂ of the transitions between bands is already over 1 at 0.3 eV, the lowest energy that is looked at, so no onset is given. A clear window, in which it stays under 1 just above the plasmon, is looked for only where the plasmon lies under 5 eV.", "At 633 nm, depending on the polarisation, it reflects 56% across c and 59% along c, a contrast of 3 points.", "The absorption of a small sphere of it in water has no strong, clear peak between 0.5 and 5 eV, but rises to 66 μm² per μm³ by 5 eV. The sphere's plasmon needs ε₁ near −3.5 and a small ε₂.", "From 2.86 eV to 3.28 eV, ε₁ is negative for one polarisation and positive for another, and that is the widest of several such stretches. But to count as hyperbolic it has to be larger in size than ε₂ in both, and no such range is 0.05 eV wide. Within that stretch it comes nearest at 3.20 eV, where ε is 0.66 + 8.0i across c and −0.44 + 8.4i along c."]}, "run_times": {"this_property": ["r²SCAN single point with independent-particle optics (8 atoms, 468 k-points, 134 bands, k·p interpolation between the k-points): 76 s on 4 vCPUs (AMD EPYC)."]}}